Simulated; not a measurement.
{"material": "amorphous Hf₅₀Si₂₄Ba₁₅Ti₁₁ oxide", "nominal_atomic_percent": {"Ba": 5.26, "Hf": 17.54, "O": 64.91, "Si": 8.42, "Ti": 3.86}, "how_its_cells_were_made": "The learned potential PET-MAD-S 1.6 cooled 6 melts of about 99 atoms (starting temperature 4300 to 4500 K) at 94 to 98 K/ps, with its pressure corrected to DFT's, to 45% of their starting temperature, and then to 300 K in a few ps. VASP, in r²SCAN+rVV10 without spin, then relaxed each glass's atoms and volume at 0 K. Springs kept the hot anions from pairing. So fast a quench leaves more disorder than a real glass has, and the composition may really crystallise or unmix.", "cell": "Number 1 of 6. One cell's values scatter about the glass's.", "atoms_in_the_cell": {"Ba": 5, "Hf": 17, "O": 63, "Si": 8, "Ti": 4}, "structure": {"method": "A learned potential's quench, last relaxed in r²SCAN+rVV10 by our DFT code.", "cubic_cell_side_angstrom": 10.995, "positions_angstrom": {"Ba": [[0.56, 10.41, 5.42], [5.29, 4.96, 7.51], [10.4, 6.17, 3.67], [8.56, 2.94, 5.19], [4.27, 1.65, 3.49]], "Hf": [[7.24, 9.93, 4.98], [2.96, 7.62, 8.88], [5.29, 6.23, 0.28], [5.69, 9.58, 8.54], [3.82, 5.43, 3.74], [7.2, 3.83, 10.81], [7.68, 8.36, 10.71], [0.09, 3.94, 10.49], [1.28, 3.33, 5.39], [9.09, 8.21, 7.58], [6.54, 1.02, 0.64], [3.89, 2.77, 10.8], [0.61, 2.52, 2.6], [4.63, 9.82, 0.52], [4.09, 8.49, 5.88], [2.18, 8.59, 2.75], [2.08, 5.77, 0.98]], "O": [[2.77, 10.19, 1.49], [0.08, 10.86, 8.1], [7.09, 2.06, 10.07], [0.23, 8.97, 3.22], [5.74, 8.86, 4.12], [7.51, 4.34, 8.74], [1.14, 8.64, 9.42], [0.55, 5.17, 5.95], [6.15, 0.43, 7.98], [3.99, 6.6, 5.37], [0.4, 0.14, 1.71], [9.76, 1.52, 3.08], [5.59, 10.76, 2.03], [6.44, 2.89, 6.69], [5.47, 8.12, 10.43], [10.84, 3.69, 4.02], [1.52, 1.6, 4.19], [9.46, 7.63, 9.58], [7.27, 6.41, 10.3], [9.62, 8.62, 0.88], [6.68, 0.79, 5.29], [2.67, 3.9, 3.99], [10.85, 7.47, 6.93], [10.98, 2.05, 6.51], [5.81, 9.41, 6.46], [8.58, 9.82, 3.43], [9.16, 4.56, 10.65], [10.49, 5.17, 8.38], [4.63, 7.71, 7.83], [0.68, 4.44, 1.64], [1.35, 7.82, 1.01], [6.91, 8.09, 1.64], [5.51, 4.12, 3.8], [7.84, 2.58, 1.55], [4.12, 2.56, 8.8], [3.66, 9.65, 9.49], [4.31, 1.31, 6.4], [0.45, 6.06, 10.58], [2.57, 9.26, 7.22], [2.34, 1.86, 1.35], [8.68, 0.22, 1.06], [3.36, 6.61, 10.52], [6.52, 10.21, 10.57], [2.23, 4.04, 10.66], [2.87, 9.3, 4.47], [1.96, 6.23, 7.94], [2.79, 3.43, 6.75], [3.95, 5.3, 1.66], [2.18, 6.58, 3.05], [4.32, 8.16, 1.96], [4.45, 0.76, 10.86], [8.07, 5.06, 3.81], [0.15, 2.48, 9.14], [6.7, 5.11, 1.47], [8.78, 9.5, 6.11], [5.37, 2.7, 1.14], [8.19, 6.53, 7.37], [5.23, 4.54, 10.25], [7.53, 8.91, 8.71], [10.41, 2.41, 0.79], [1.66, 0.25, 10.31], [2.09, 1.12, 7.79], [5.79, 6.5, 3.34]], "Si": [[1.79, 0.37, 0.91], [0.41, 1.47, 7.96], [6.65, 5.07, 3.1], [5.96, 1.38, 6.7], [3.37, 2.13, 7.48], [0.47, 6.0, 7.33], [5.76, 8.03, 2.75], [9.17, 1.68, 1.58]], "Ti": [[0.04, 7.79, 10.69], [8.65, 5.6, 9.01], [1.88, 10.25, 8.76], [9.87, 9.93, 2.19]]}}, "density": {"method": "The volume that VASP's r²SCAN+rVV10 gave after the learned potential's quench.", "known_error": "It was 4% from the measured density (root mean square) in 45 oxide glasses and dense films.", "g_per_cm3": 6.43}, "thermal_conductivity": {"method": "Calculated by the harmonic theory of Allen and Feldman, in r²SCAN+rVV10 without spin, by our plane-wave PAW DFT code. That relaxed the cell's atoms again at its volume, to 0.003 eV/Å, and found its force constants by perturbation theory, at 500 eV and Γ. They were interpolated to 4×4×4 wavevectors, with the long-ranged forces of the Born charges. A mode's diffusivity sums its couplings to the others by the heat flux, and we gave that sum's delta function a Gaussian's standard deviation of 1.2 meV, which is four spacings of the lower half of the modes. The modes have Bose–Einstein statistics, and the structure is frozen at every temperature. Anharmonicity, the long free paths of sound waves, any electrons' heat and a film's interfaces are left out.", "known_error": "It usually reads low, and it failed its check on films. For about 55 bulk oxide glasses at room temperature, it gave a median 0.8 of the measured value, and 0.65 to 1.1 for eight in ten. About a quarter of those were measured as diffusivities, which we multiplied by our own heat capacities. For 19 oxide and nitride films the median was 0.8 too, but that range was 0.5 to 1.6, and it predicted the changes between one laboratory's films no better than assuming none. In–Zn and In–Ga–Zn oxides read 0.45 to 0.75, and no oxide of Hf or Zr could be checked. Other temperatures are nearly unchecked, and the cold values can be much lower still, as Si₃N₄'s was at 100 K.", "at_300_k_w_per_m_k": 0.625, "along_x_y_and_z_at_300_k_w_per_m_k": [0.649, 0.626, 0.601], "by_temperature_w_per_m_k": {"100 K": 0.314, "150 K": 0.427, "200 K": 0.514, "250 K": 0.578, "300 K": 0.625, "400 K": 0.686, "500 K": 0.721, "600 K": 0.743}}, "dielectric_response": {"method": "Perturbation theory in r²SCAN+rVV10 by our DFT code, on a shifted 2×2×2 mesh, with the ions' part from the harmonic modes at Γ. One soft mode can dominate that part in a cell.", "known_error": "These weren't themselves checked against measurements. In 356 oxide cells both constants were a median 2% above those of a method in VASP, whose static constant erred by about 25% against measured oxides. That one was 1.6 to 1.8 times too high for five of nine films with much La or Zr, and only 0.4 to 0.6 of the four highest measured constants, those of Nb₂O₅, SrTa₂O₆, LaLuO₃ and a bismuth borate.", "electronic_dielectric_constant": 3.69, "static_dielectric_constant": 15.6, "mean_born_charges_e": {"Ba": 2.78, "Hf": 4.77, "O": -2.25, "Si": 3.44, "Ti": 4.79}}, "run_times": ["r²SCAN+rVV10 relaxation, perturbation theory with a field and Allen–Feldman sums in our DFT code (97 atoms): 697 s on 16 vCPUs (AMD EPYC)."]}